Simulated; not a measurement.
{"film": "Rh", "face": "Rh(111)", "precursor": "RhF6", "co_reactants": ["B2H6"], "about": "A calculated cycle of thermal atomic layer deposition (ALD), in growth on one face of the film itself, so it says nothing of nucleation on another material. Its values are calculated, and use a measurement only where they say so. The precursor and the process may never have been tried, and volatility wasn't calculated. * marks an adsorbed species, (g) a gas and (s) a solid. Formulas show which atoms are joined, and no multiple bonds.", "caveat": "In rev-vdW-DF2's tests of this slab with Cl, CO and an adatom, a finer k-mesh than the energies' moved an energy of adsorption by up to 0.01 eV (0.6%), a wider cell (where the site was the same) by 0.04 eV (2.1%), and more held layers by 0.06 eV (3.0%), where the percentages are of those energies' mean size. The clean slab has no moment in rev-vdW-DF2, but r²SCAN+rVV10 has a magnetic state that is 3 meV an atom lower, which isn't used.", "series": ["Thermal ALD on Rh(111) with B2H6, in which the metal's precursor changes", "Thermal ALD on Rh(111) from RhF6, in which the co-reactant changes", "Thermal ALD from RhF6 and B2H6, in which the film or its face changes"], "conditions": "RhF6 at 10 Pa for 2 s, then B2H6 at 100 Pa for 10 s, each followed by 5 s in vacuum. Single BH3 units are in equilibrium with larger molecules, which are taken to land as such units with no barrier.", "method": {"slab": "The slab was cut from the crystal at rev-vdW-DF2's lattice (a = 3.811 Å), and is 6.6 Å thick, with its lowest 50% of atoms held.", "dft": "Plane-wave PAW DFT in our DFT code. Each adsorbed fragment and each step was calculated alone on a slab about 11 to 14 Å wide. Learned potentials proposed poses and paths, and rev-vdW-DF2 gave the structures and the adsorbates' harmonic vibrations. r²SCAN+rVV10, optB88-vdW and RPBE are single points on those. optB88-vdW is close kin to rev-vdW-DF2, so their agreement shows little. RPBE has no dispersion, and can leave a molecule unbound on those structures, which acts as a false barrier to its landing, so its kinetics means little for bulky precursors. r²SCAN+rVV10 would make this slab a magnet, so for states with a moment it ran without spin, and rev-vdW-DF2's change with spin was added. ", "network": "The steps were listed by rule: the loss of each ligand, the scissions of small fragments, chosen transfers of H and of ligands, and the ways to volatile products. A step outside that list may be faster. A metal complex or silane that any of our cycles doses is taken only in the pose in which it lands, even where a step makes it on the face. Some have a form that is lower by 0.2 to about 2 eV, so such a step can be far too slow.", "rates": "Harmonic transition-state theory, on the adsorbates' own modes less a saddle's lowest, with those under 50 cm⁻¹ raised to that, and ideal gases with their full entropy. There's no tunnelling, and equivalent paths count once. Diffusion and a molecule's landing in its adsorbed state are assumed to have no barrier. An atom joins or leaves a solid, with no barrier, as a bare adatom. On a flat face a lone one usually lies well above the solid, so the last ligand may leave more easily at a real step or island. A metal atom can also do so with one of the face's O, as at a kink, and in a further run with one halogen. Either can give etching, which may or may not be real. Where DFT's layers of a compound film's own elements, or of Al or Zn, gather into islands, atoms also pass straight between those and the solids, which can speed etching as well as growth, though a step's values are a lone adatom's. Other atoms first have to leave theirs.", "simulation": "Our own mean-field rate equations, with 15 sites a nm² and nothing fitted to measurements, ran from the clean face for up to 100 cycles. Residues can go on building up for thousands, so even a growth that isn't marked as still changing may later fall, or stop. By-products never return, one with a metal, Si or B but no C or H leaves no faster than its vapour pressure in that functional allows (where it isn't also a reactant, and the calculated solids and 100 Pa of O2 can make it up; RPBE's is often many powers of ten above the others', and can give false etching), and the face keeps its structure. In a cycle, residues stay on top and block the face, and a solid that their chemical potentials favour is only noted. The precursor was also run by itself, on the steps that all its cycles on this face share, and once more with its metal's carbides, nitrides, oxides and phosphides free to grow and one atomic layer of the film within reach. Any carbon of its own can also become graphite, with no barrier, in a third such run, and in no other. In those three its own O, and its N except on a nitride, are crowded as its other fragments are. No other solid has a surface of its own, so the model can miss the growth of an oxide that ends a real window. The cycles ended sooner only where they repeated exactly, or were very slow to integrate. Any others are marked as still changing if their deposit varied by over 5% plus 0.005 atoms a nm² in the last 30, unless they swing. A swing's mean can depend on the time steps. Si or B that nothing takes up stays adsorbed, so its dose limits itself by assumption. Bare foreign adatoms that are under 1e-20 a site name no solid, unless the face also holds islands of them, or bare carbon chains.", "crowding": "A fragment's binding weakens as in DFT's layers of it, or of one with the same two or more atoms other than H, and steeply beyond the densest, which a small cell can make too sharp for a large ligand. Any other, and NH3, is raised by the layer's spreading pressure times its van der Waals footprint, and if it's volatile by at most its binding. Any attraction in DFT's layers is left out, unless single atoms gather into islands. A gas with a calculated vapour pressure counts as volatile above 1e-4 Pa, a sharp switch that can itself start or stop the growth. Only this cycle's own layers lend their curves, so another cycle on this face may crowd the same fragment differently. A molecule that may lie on top of the layer takes almost no room, so one that evaporates slowly can pile up past a layer. A metal complex's saddle is raised as its reactants are, and any other by the mean of its two sides. There are no hydrogen bonds between unlike species, so NH3 and H2O are hindered too much. In 5678 of our rev-vdW-DF2 calculations of a fragment or a saddle in a layer of another, made after this rule was chosen, the mean rise was 0.52 eV, and 0.80 eV by this rule, whose mean error was 0.50 eV (77% of the rises' mean size). 40% of those layers were of O, CO, Cl or F, and 75% on pure metals. A full layer can jam, since a step's products need their whole size in it, which can give a false lack of growth. Growth can be very sensitive to those sizes: making one residue 7% smaller cut one cycle's a hundredfold, and giving fragments that differ only in H their own sizes, in place of one, moved some onsets by over 200 K, in several functionals alike. The model also assumes that H crowds only H, that bare metal atoms crowd only each other, that a co-reactant's own O, N, halogen, Si, B, Al or Zn species crowd only each other (but for O beside a halide or oxide precursor), and that all the rest crowd each other. In DFT's layers those groups do crowd each other. The assumption stands in for a real layer's defects and for reactions on top of it, so the groups' amounts can add up to more than a real face holds. One further run has a single group. B with one or two H or halogens and no layer of its own is assumed to be crowded as B is, since by its footprint a full layer of B could never leave."}, "checks_against_measurements": ["This model missed our pass mark against published processes (70% of each outcome right, and temperatures within 50 K, better than guessing their median and 75% in order). So did an earlier version, whose cases guided its changes. It ran at its own doses, on flat faces, and is fitted to no case, but wasn't built blind to any. Growth counted, self-limited or not, at any temperature that the paper tried, unless one foreign solid stayed favoured. The figures are rev-vdW-DF2's. Its new cases are too few for a pass. Of 6 processes that grew the metal, it grew it in 3, but all of those are just old cases with one more dose. In 6 that grew an oxide or a nitride, it grew no metal, but nothing else either. For 7 precursors, its temperatures of decomposition were a mean 219 K from the published ones (42% of the absolute temperature; +162 K with its sign), or 120 K (23%; +40 K) if their carbon can become graphite, against 85 K for guessing their median. Many of the published ones are only upper bounds, and one is disputed. On the old cases, which are no test of the changes, it grew the metal in 19 of the 24 that did (RPBE in 4, and rev-vdW-DF2 in 2 if every adsorbate crowds every other), and wrongly in 3 of the 11 that didn't. It was off by 78 K (16%; +58 K) in 18 lowest reported temperatures of growth, against 47 K for guessing, and by 267 K (50%; +255 K) in 8 of decomposition, or 126 K (24%; +37 K) with graphite, against 86 K. Temperatures outside 50 to 650 °C count as those ends, and without graphite 9 of the 15 precursors didn't decompose below 650 °C. Most of the processes that grew the metal burn the ligands of Ru, Rh or Ir, and none confirms the model's growth from a chloride, or of a silicide or an aluminide.", "Against the tabulated enthalpies of 26 whole reactions of 12 precursors (halides, carbonyls and RuO₄), for each molecule of precursor, the mean absolute error was 1.57 eV (47% of the mean size) in rev-vdW-DF2, 1.59 (47%) in r²SCAN+rVV10, 1.94 (57%) in optB88-vdW and 1.76 (52%) in RPBE. Every one was too far uphill in every method, so the methods' spread doesn't show this error. VASP repeated three of them in all but RPBE, and was a further 0.05 to 0.36 eV uphill (2% to 13% of the error). In rev-vdW-DF2, 93 differences between them of over 0.3 eV (5.1 on average) were 15% off, and 95% had the right sign. So rev-vdW-DF2 missed our pass mark (0.5 eV and 15%). For 3 that burn two precursors' ligands, the mean absolute error was 5.53 eV (8.9% of the mean size) in rev-vdW-DF2, 4.46 (7.1%) in r²SCAN+rVV10, 5.67 (9.1%) in optB88-vdW and 4.88 (7.8%) in RPBE. So rev-vdW-DF2 missed our pass mark (the same).", "Against 15 barriers of small molecules on Ru, Rh, Ir and NiAl, derived from measurements (three are those of functionals that match molecular beams, one of them RPBE), the mean absolute error was 0.41 eV (46% of the mean size) in rev-vdW-DF2, 0.50 (55%) in r²SCAN+rVV10, 0.35 (39%) in optB88-vdW and 0.16 (18%) in RPBE. On average rev-vdW-DF2 put the 7 from the gas 0.56 eV (77%) too low, the 5 splittings on the surface 0.29 eV (31%) too low and the 3 recombinations 0.28 eV (22%) too high. In rev-vdW-DF2, 29 differences between them of over 0.2 eV (0.87 on average) were 58% off, and 86% had the right sign. So rev-vdW-DF2 missed our pass mark (0.2 eV and 25%, with differences under 50% off and 85% right in sign). RPBE met it. Trends between faces are barely tested. No measured case had a halogen, a precursor or a large ligand, or was on Mo or a silicide.", "Against 9 binding energies of H, O and small molecules on Ru, Rh and Ir, derived from measurements, the mean absolute error was 0.33 eV (29% of the mean size) in rev-vdW-DF2, 0.49 (43%) in r²SCAN+rVV10, 0.33 (29%) in optB88-vdW and 0.29 (25%) in RPBE. In rev-vdW-DF2, all of them were too strong. RPBE's error is mostly that of NH₃ and two alkanes, which it binds too weakly or not at all. In rev-vdW-DF2, 7 differences between them of over 0.2 eV (0.61 on average) were 25% off, and 100% had the right sign. So rev-vdW-DF2 missed our pass mark (0.2 eV and 25%, with differences under 50% off and 85% right in sign). Trends between faces are barely tested. No measured case had a halogen, a precursor or a large ligand, or was on Mo or a compound."], "this_network": {"fragments": 22, "steps": {"with a saddle": 18, "with no saddle on their lowest proposed path": 1, "with an estimated top": 3, "dropped, since a fragment of theirs falls apart by itself": 4, "left out for want of a value": 2}, "layers": 4, "left_out": ["RhF6* + H* → RhF5* + HF*", "BH3* + F* → BH2* + HF*"]}, "how_steps_are_given": "Each functional's list is the reaction energy and the barrier (electronic, in eV), and log10 of the rate constant per second at 200, 300 and 400 °C. All are for the bare face, and count from reactants that lie apart, so crowding changes them. A rate is the constant times each reactant's coverage, and a landing's is for one site at its dose's pressure. The bonds and the prefactor are rev-vdW-DF2's, and the prefactor goes with the electronic barrier at 300 °C. The lists of fastest steps rank only scissions, chosen transfers and desorption, and not additions or most other reverse steps, which may be faster.", "cycle": {"simulation": "rev-vdW-DF2's at 275 °C", "outcome": "self-limited growth", "its last cycle's balance for each Rh atom, to two figures, without traces but with side reactions, which an endless supply of gas can make huge": "1.5 RhF6(g) + B2H6(g) + 0.08 BH3(g) → Rh(s) + 0.45 RhF4(g) + 2.1 BF3(g) + 2.9 H2(g) + 0.61 HF(g)", "doubt": "For its gases to leave at 275 °C, the model's crowding has to weaken their binding: RhF4's by at least 1.9 eV. On a real face they may stay, or react in another way.", "route": "One closed route along that cycle's net flows, for one unit of Rh. Others run beside it, so its net reaction needn't be the balance.", "net": {"reaction": "RhF6(g) + B2H6(g) → Rh(s) + 2 BF3(g) + 3 H2(g)", "electronic energy, and free energy at 200, 300 and 400 °C with each gas at 1 bar, in eV": {"rev-vdW-DF2": [-13.55, -15.62, -15.99, -16.36], "r²SCAN+rVV10": [-13.74, -15.8, -16.17, -16.54], "optB88-vdW": [-13.47, -15.53, -15.9, -16.27], "RPBE": [-13.01, -15.07, -15.44, -15.81]}, "agreement": "The functionals agree on the sign at 300 °C, where they differ by up to 0.73 eV, or 5% of its mean size.", "by_other_methods": {"about": "Enthalpy at 298 K, partly from measurement. The gases and the solid's free atoms are in each method, in Gaussians, with rev-vdW-DF2's vibrations. The atoms condense by their elements' measured enthalpies of sublimation (CRC Handbook, 2000), and a compound forms from its elements in rev-vdW-DF2. It has no spin–orbit coupling, whose lowering of a heavy atom would put deposition further downhill. No rate or simulation uses it. Against the tabulated enthalpies of 12 reductions of gaseous halides and oxides by H₂, the mean absolute error was 0.46 eV (20% of the mean size) in ωB97M-V, 0.55 (23%) in ωB97M(2) and 0.35 (15%) in CCSD(T). So ωB97M-V missed our pass mark (0.5 eV and 15%). On the 26 reactions by which the slabs' methods were checked, the mean absolute error was 0.72 eV (21% of the mean size) in ωB97M-V, 0.85 (25%) in ωB97M(2) and 0.32 (9.4%) in CCSD(T). On the 3 that burn ligands, the mean absolute error was 1.68 eV (2.7% of the mean size) in ωB97M-V, 1.68 (2.7%) in ωB97M(2) and 0.32 (2.1%) in CCSD(T) (on the 1 that gave a value). No scored case had Rh or Ir.", "enthalpy_at_25_°C_eV": {"CCSD(T)": -17.49, "ωB97M-V": -17.31, "ωB97M(2)": -16.41}}}, "doses": [{"dose": "RhF6", "sum": "RhF6(g) + 2 B* → Rh(s) + 2 BF3(g)", "steps": [{"step": "RhF6(g) → RhF6*", "rev-vdW-DF2": [-4.08, 0.0, 3.7, 3.7, 3.7], "r²SCAN+rVV10": [-4.72, 0.0, 3.7, 3.7, 3.7], "optB88-vdW": [-4.31, 0.0, 3.7, 3.7, 3.7], "RPBE": [-3.06, 0.0, 3.7, 3.7, 3.7]}, {"step": "RhF6* → RhF5* + F*", "rev-vdW-DF2": [-1.2, 0.32, 9.7, 10.2, 10.6], "r²SCAN+rVV10": [-1.62, 0.07, 12.3, 12.4, 12.4], "optB88-vdW": [-1.16, 0.3, 9.9, 10.4, 10.8], "RPBE": [-0.67, 0.77, 4.9, 6.2, 7.2], "bonds_at_the_saddle": "Rh–F 2.43 Å", "log10_prefactor": 13.0}, {"step": "RhF5* → RhF4* + F*", "rev-vdW-DF2": [-0.68, 0.43, 9.1, 9.8, 10.4], "r²SCAN+rVV10": [-0.82, 0.48, 8.5, 9.4, 10.0], "optB88-vdW": [-0.74, 0.42, 9.2, 10.0, 10.5], "RPBE": [-0.53, 0.44, 9.0, 9.8, 10.4], "bonds_at_the_saddle": "Rh–F 2.49 Å", "log10_prefactor": 13.7}, {"step": "RhF4* → RhF3* + F*", "rev-vdW-DF2": [0.14, 0.63, 6.8, 7.9, 8.7], "r²SCAN+rVV10": [0.33, 0.85, 4.5, 6.0, 7.1], "optB88-vdW": [0.23, 0.69, 6.1, 7.4, 8.3], "RPBE": [0.0, 0.45, 8.6, 9.5, 10.1], "bonds_at_the_saddle": "Rh–F 2.50 Å", "log10_prefactor": 13.5}, {"step": "RhF3* → RhF2* + F*", "rev-vdW-DF2": [-0.05, 0.5, 7.3, 8.3, 8.9], "r²SCAN+rVV10": [-0.18, 0.47, 7.7, 8.5, 9.1], "optB88-vdW": [-0.08, 0.46, 7.8, 8.6, 9.2], "RPBE": [0.1, 0.57, 6.6, 7.6, 8.4], "bonds_at_the_saddle": "Rh–F 1.99 Å", "log10_prefactor": 12.6}, {"step": "RhF2* → RhF* + F*", "note": "Its lowest proposed path had no saddle. Any further barrier is the height of a pose on that path over the lowest one.", "rev-vdW-DF2": [0.21, 0.4, 9.6, 10.4, 10.9], "r²SCAN+rVV10": [0.34, 0.61, 7.4, 8.5, 9.3], "optB88-vdW": [0.28, 0.46, 9.0, 9.9, 10.4], "RPBE": [0.1, 0.21, 11.7, 12.0, 12.3], "log10_prefactor": 13.9}, {"step": "RhF* → Rh* + F*", "rev-vdW-DF2": [0.64, 0.75, 4.7, 6.1, 7.0], "r²SCAN+rVV10": [0.53, 0.7, 5.2, 6.5, 7.4], "optB88-vdW": [0.6, 0.69, 5.3, 6.6, 7.5], "RPBE": [0.81, 0.83, 3.8, 5.3, 6.4], "bonds_at_the_saddle": "Rh–F 3.62 Å", "log10_prefactor": 12.7}, {"step": "B* + F* → BF*", "times": "2", "rev-vdW-DF2": [-2.02, 0.56, 6.9, 7.9, 8.6], "r²SCAN+rVV10": [-1.85, 0.7, 5.4, 6.7, 7.6], "optB88-vdW": [-2.03, 0.56, 6.9, 7.9, 8.6], "RPBE": [-2.21, 0.48, 7.7, 8.6, 9.2], "bonds_at_the_saddle": "B–F 2.33 Å", "log10_prefactor": 12.8}, {"step": "BF* + F* → BF2*", "times": "2", "rev-vdW-DF2": [-0.46, 0.44, 8.2, 9.1, 9.6], "r²SCAN+rVV10": [-0.32, 0.57, 6.9, 8.0, 8.7], "optB88-vdW": [-0.53, 0.42, 8.5, 9.3, 9.9], "RPBE": [-0.64, 0.39, 8.9, 9.6, 10.1], "bonds_at_the_saddle": "F–B 2.23 Å", "log10_prefactor": 13.0}, {"step": "BF2* + F* → BF3*", "times": "2", "rev-vdW-DF2": [-0.94, 0.12, 10.9, 11.2, 11.3], "r²SCAN+rVV10": [-0.79, 0.15, 10.6, 10.9, 11.1], "optB88-vdW": [-0.96, 0.11, 11.0, 11.2, 11.4], "RPBE": [-1.24, 0.17, 10.3, 10.6, 10.9], "bonds_at_the_saddle": "B–F 2.12 Å", "log10_prefactor": 12.2}, {"step": "BF3* → BF3(g)", "times": "2", "rev-vdW-DF2": [0.21, 0.21, 12.8, 13.0, 13.1], "r²SCAN+rVV10": [0.34, 0.34, 11.4, 11.8, 12.1], "optB88-vdW": [0.28, 0.28, 12.0, 12.3, 12.5], "RPBE": [-0.11, 0.0, 13.0, 13.1, 13.1], "log10_prefactor": 14.8}, {"step": "Rh* → Rh(s)", "reaction_energy_eV": {"rev-vdW-DF2": -1.55, "r²SCAN+rVV10": -1.62, "optB88-vdW": -1.47, "RPBE": -1.36}}]}, {"dose": "B2H6", "sum": "B2H6(g) → 3 H2(g) + 2 B*", "steps": [{"step": "B2H6(g) → 2 BH3*", "rev-vdW-DF2": [-3.34, 0.0, 5.2, 5.1, 5.1], "r²SCAN+rVV10": [-3.94, 0.0, 5.2, 5.1, 5.1], "optB88-vdW": [-2.96, 0.0, 5.2, 5.1, 5.1], "RPBE": [-2.14, 0.0, 5.2, 5.1, 5.1]}, {"step": "BH3* → BH2* + H*", "times": "2", "rev-vdW-DF2": [-0.12, 0.1, 13.0, 13.1, 13.1], "r²SCAN+rVV10": [-0.12, 0.12, 12.8, 13.0, 13.1], "optB88-vdW": [-0.13, 0.07, 13.0, 13.1, 13.1], "RPBE": [-0.17, 0.03, 13.0, 13.1, 13.1], "bonds_at_the_saddle": "B–H 1.95 Å", "log10_prefactor": 13.9}, {"step": "BH2* → BH* + H*", "times": "2", "rev-vdW-DF2": [-0.19, 0.01, 13.0, 13.1, 13.1], "r²SCAN+rVV10": [-0.2, 0.01, 13.0, 13.1, 13.1], "optB88-vdW": [-0.18, 0.01, 13.0, 13.1, 13.1], "RPBE": [-0.15, 0.03, 13.0, 13.0, 13.1], "bonds_at_the_saddle": "B–H 1.80 Å", "log10_prefactor": 13.2}, {"step": "BH* → B* + H*", "times": "2", "rev-vdW-DF2": [0.15, 0.49, 8.3, 9.2, 9.7], "r²SCAN+rVV10": [0.03, 0.39, 9.4, 10.0, 10.5], "optB88-vdW": [0.24, 0.57, 7.5, 8.5, 9.2], "RPBE": [0.28, 0.6, 7.1, 8.2, 8.9], "bonds_at_the_saddle": "B–H 1.91 Å", "log10_prefactor": 13.5}, {"step": "2 H* → H2*, with no saddle by assumption", "times": "3", "note": "Many starts of H2* fell apart as they relaxed on the learned potential PET-MAD, so the simulation lets it split and rejoin with no saddle, beside any path that has one. DFT didn't test that.", "reaction_energy_eV": {"rev-vdW-DF2": 0.57, "r²SCAN+rVV10": 0.62, "optB88-vdW": 0.53, "RPBE": 0.53}}, {"step": "H2* → H2(g)", "times": "3", "rev-vdW-DF2": [0.47, 0.47, 9.4, 10.2, 10.7], "r²SCAN+rVV10": [0.65, 0.65, 7.4, 8.6, 9.3], "optB88-vdW": [0.39, 0.39, 10.3, 10.9, 11.3], "RPBE": [0.22, 0.22, 12.0, 12.3, 12.6], "log10_prefactor": 14.3}]}]}, "competing_reactions": {"fastest_steps_of_each_reactant_and_ligand": {"RhF6*": [{"step": "RhF6* → RhF5* + F*", "values": "as above"}, {"step": "RhF6* + BH2* → RhF5* + BH2F*", "note": "In DFT further bonds parted beyond its top.", "rev-vdW-DF2": [-0.56, 0.38, 8.6, 9.4, 9.9], "r²SCAN+rVV10": [-0.57, 0.42, 8.2, 9.0, 9.6], "optB88-vdW": [-0.69, 0.34, 9.0, 9.7, 10.2], "RPBE": [-0.58, 0.45, 7.9, 8.8, 9.4], "bonds_at_the_saddle": "Rh–F 2.07 Å, F–B 1.99 Å", "log10_prefactor": 12.7}, {"step": "RhF6* + B* → RhF5* + BF*", "rev-vdW-DF2": [-3.22, 0.5, 7.1, 8.0, 8.7], "r²SCAN+rVV10": [-3.47, 0.47, 7.4, 8.3, 8.9], "optB88-vdW": [-3.19, 0.49, 7.2, 8.1, 8.7], "RPBE": [-2.88, 0.68, 5.1, 6.4, 7.3], "bonds_at_the_saddle": "Rh–F 1.89 Å, F–B 2.81 Å", "log10_prefactor": 12.4}, {"step": "RhF6* → RhF6(g)", "rev-vdW-DF2": [4.08, 4.08, -26.9, -19.5, -14.4], "r²SCAN+rVV10": [4.72, 4.72, -33.8, -25.2, -19.2], "optB88-vdW": [4.31, 4.31, -29.3, -21.5, -16.0], "RPBE": [3.06, 3.06, -16.1, -10.6, -6.7], "log10_prefactor": 16.3}], "BH3*": [{"step": "BH3* → BH2* + H*", "values": "as above"}, {"step": "BH3* → BH3(g)", "rev-vdW-DF2": [2.69, 2.69, -12.1, -7.1, -3.6], "r²SCAN+rVV10": [3.05, 3.05, -15.9, -10.3, -6.3], "optB88-vdW": [2.44, 2.44, -9.5, -4.9, -1.8], "RPBE": [2.04, 2.04, -5.2, -1.4, 1.3], "log10_prefactor": 16.6}]}, "the_precursor_alone": {"about": "One dose and purge of the precursor on the clean face at 400 °C, in rev-vdW-DF2's simulation.", "gases_given_off_less_taken_up_per_nm2": {"RhF6(g)": -11, "RhF5(g)": 5.4, "RhF4(g)": 4.5, "F2(g)": 2.7, "F(g)": 0.16}, "left_on_each_nm2": {"F*": 14}, "doubt": "For its gases to leave at 400 °C, the model's crowding has to weaken their binding: RhF5's by at least 2.1 eV, RhF4's by at least 1.4 eV and F2's by at least 3.0 eV. On a real face they may stay, or react in another way.", "one_of_its_routes": "RhF6(g) → RhF5(g) + F*", "steps": [{"step": "RhF6(g) → RhF6*", "values": "as above"}, {"step": "RhF6* → RhF5* + F*", "values": "as above"}, {"step": "RhF5* → RhF5(g)", "rev-vdW-DF2": [4.71, 4.71, -31.2, -22.6, -16.6], "r²SCAN+rVV10": [5.53, 5.53, -40.0, -29.8, -22.8], "optB88-vdW": [4.84, 4.84, -32.6, -23.8, -17.6], "RPBE": [3.22, 3.22, -15.3, -9.5, -5.4], "log10_prefactor": 18.8}]}, "by_thermodynamics": {"about": "Each reactant's most favourable overall reaction by itself or with the film, whatever its rate, among the calculated solids and this network's gases, by rev-vdW-DF2's free energy at 300 °C.", "RhF6": {"reaction": "Rh(s) + RhF6(g) → 2 RhF3(s)", "electronic energy, and free energy at 200, 300 and 400 °C with each gas at 1 bar, in eV": {"rev-vdW-DF2": [-3.86, -2.72, -2.49, -2.27], "r²SCAN+rVV10": [-5.12, -3.97, -3.75, -3.53], "optB88-vdW": [-4.48, -3.33, -3.11, -2.88], "RPBE": [-2.43, -1.28, -1.06, -0.84]}, "agreement": "The functionals agree on the sign at 300 °C, where they differ by up to 2.69 eV, or 103% of its mean size."}, "B2H6": {"reaction": "14/3 Rh(s) + B2H6(g) → 2/3 Rh7B3(s) + 3 H2(g)", "electronic energy, and free energy at 200, 300 and 400 °C with each gas at 1 bar, in eV": {"rev-vdW-DF2": [-1.69, -3.19, -3.42, -3.66], "r²SCAN+rVV10": [-1.69, -3.18, -3.42, -3.66], "optB88-vdW": [-1.39, -2.88, -3.12, -3.36], "RPBE": [-1.43, -2.92, -3.15, -3.4]}, "agreement": "The functionals agree on the sign at 300 °C, where they differ by up to 0.30 eV, or 9% of its mean size."}}, "decomposition_in_the_gas": {"method": "Single points in Gaussian bases in our DFT code, on PBE0-D3(BJ) structures, for the single steps that a search with the learned potential OrbMol-v2 found likeliest. Saddles have transition-state theory's rates, and bonds that break without one a ceiling, from rejoining at every collision. The rates are for 10 Pa of the vapour in 100 Pa of N2, and are forward ones alone, so less is lost where the products rejoin. Surfaces, chains and routes of several steps aren't counted, and can be far faster. Against 5 measured rates of silanes' and aluminium alkyls' eliminations at high pressure, the rates were off by a mean factor of 18.1 in ωB97M-V, 19.8 in PBE0-D3(BJ) and 86.0 in r²SCAN-D4. As free-energy barriers, in ωB97M-V, 8 differences between them of over 0.2 eV (0.68 on average) were 29% off, and 100% had the right sign. So ωB97M-V missed our pass mark (tenfold, with differences under 50% off and 85% right in sign). No transition metal's rate was checked, nor the slowing at low pressure. These rates aren't in the simulation.", "RhF6": {"fastest_at_400_°C": "RhF6 → RhF5 + F", "doubts": ["The total lacks RhF6 → RhF4 + F2, which has no rate but may be faster."], "log10 of a ceiling on the calculated channels' forward rate per second at 200, 300 and 400 °C": {"ωB97M-V": [-1.2, 1.2, 2.8], "PBE0-D3(BJ)": [-3.8, -0.8, 1.2], "r²SCAN-D4": [-11.2, -6.3, -3.1], "ωB97M(2)": [-4.0, -0.9, 1.1], "CCSD(T)": [-1.9, 0.7, 2.3]}}, "B2H6": {"fastest_at_400_°C": "BH3 → BH + H2", "doubts": ["These are the rates of the route through single BH3 alone, and neither the vapour's rate nor a ceiling on it: at 300 °C it's mostly oligomers, which may decompose far faster by themselves.", "The splitting of B2H6 isn't counted as decomposition. In ωB97M-V, under 0.1% of the formula units in 10 Pa are single BH3 at 100 °C, and 12.3% at 400 °C. The total lacks their reactions with each other, and the oligomers' own channels."], "log10 of the calculated channels' forward rate per second at 200, 300 and 400 °C": {"ωB97M-V": [-31.9, -23.5, -17.6], "PBE0-D3(BJ)": [-34.6, -25.7, -19.4], "r²SCAN-D4": [-33.9, -25.1, -19.0], "ωB97M(2)": [-32.9, -24.3, -18.2], "CCSD(T)": [-30.6, -22.4, -16.6]}}}}, "simulated_growth": {"about": "Simulated every 25 °C. Growth is the metal's atoms a nm² in the last cycle, and counts from 0.15. It's unlimited, as in chemical vapour deposition, if it's over 30 or if a dose of the precursor by itself still deposits over a quarter as much after 200 to 1,900 s of it, on the shared steps, which lack any traps or routes that this cycle's add. That deposit may then still be changing, by tenfold or more. What one reactant deposits otherwise is named at about that share, and etching is a net loss of the metal. Such rates assume an endless supply of gas. Self-limited growth needn't be saturated, since the cycle may clear the residues that stop a reactant by itself. A window is where growth is self-limited, the metal's share of the deposit is within 9 at.% of the film's, the precursor doesn't go on depositing with its residues, and no foreign solid is named. One is named only if it's favoured at the end of every dose (in unlimited growth, of the precursor's), among the elements and the incomplete set of compounds, nearly all binary, that were calculated. The face also has to hold over one atom a nm² of each of its foreign elements, even if only in whole ligands, so a solid may be favoured within a window too. Of several, the one that gains most for each of its atoms is named, though another may be more stable. Where the cycles swing, and no solid passes that test in all of them, one that passes it in over half of them is named. All four functionals put every checked deposition from a halide, a carbonyl or RuO4 too far uphill, by about half of its enthalpy's mean size, so a lack of growth, or etching, may be false even where they agree.", "doubt": "RhF4 or RhF5 leaves as fast as its vapour pressure in the model allows at 75 to 125 °C in rev-vdW-DF2; 150 to 225 °C in r²SCAN+rVV10; 125 to 200 °C in optB88-vdW. That rate is an upper bound, and the pressure can be several powers of ten off, so any etching, onset or end of growth there is unsure. At 150 °C in optB88-vdW the cycles don't settle, but swing, and their mean is given. Such swings need the model's uniform layer, and may not be real. Near or below the simulated amounts of B* and F*, DFT's layers rebuild the face or react, so their saturation is unsure, and a real face may go on reacting.", "rev-vdW-DF2": {"outcomes": {"50 to 100 °C": "self-limited growth, with solid RhB favoured", "125 °C": "self-limited growth, with solid Rh5B4 favoured", "150 to 650 °C": "self-limited growth"}, "°C": [100, 150, 200, 250, 300, 350, 400], "Rh in a cycle": [4.7, 1.9, 11, 13, 13, 13, 13], "Rh from the precursor alone": [0, 0, 0, 0, 0, 0, 0]}, "r²SCAN+rVV10": {"outcomes": {"50 to 100 °C": "no growth of Rh, with solid B favoured", "125 to 175 °C": "self-limited growth, with solid RhB favoured", "200 °C": "self-limited growth, with solid Rh5B4 favoured", "225 to 650 °C": "self-limited growth"}, "°C": [100, 150, 200, 250, 300, 350, 400], "Rh in a cycle": [0, 3.7, 5.8, 11, 13, 13, 13], "Rh from the precursor alone": [0, 0, 0, 0, 0, 0, 0], "at_100_°C_where_the_cycles_give_no_growth": {"left_on_each_nm2": {"B*": 22, "RhF3*": 2.4, "BF*": 2.2, "RhF5*": 0.87}}}, "optB88-vdW": {"outcomes": {"50 to 125 °C": "self-limited growth, with solid RhB favoured", "150 °C": "self-limited growth, with solid B favoured", "175 °C": "self-limited growth, with solid Rh5B4 favoured", "200 to 650 °C": "self-limited growth"}, "°C": [100, 150, 200, 250, 300, 350, 400], "Rh in a cycle": [3.9, 0.8, 11, 13, 13, 13, 13], "Rh from the precursor alone": [0, 0, 0, 0, 0, 0, 0], "where_the_layer_swings_from_cycle_to_cycle_so_that_the_last_ones'_mean_is_given": "150 °C"}, "RPBE": {"outcomes": {"50 to 150 °C": "no growth of Rh", "175 to 500 °C": "self-limited growth", "525 to 650 °C": "etching"}, "°C": [100, 150, 200, 250, 300, 350, 400], "Rh in a cycle": [0, 0.12, 3.0, 11, 13, 11, 11], "Rh from the precursor alone": [0, 0, 0, 0, 0, -1.6, -1.9], "at_150_°C_where_the_cycles_give_no_growth": {"left_on_each_nm2": {"B*": 24, "BF*": 0.11}, "most_limiting_step": "RhF* → Rh* + F*, in the dose and purge of RhF6. Its barrier on the bare face is 0.83 eV. Made ten times faster both ways, it raises the growth a few cycles later from 0.12 to 0.46, the most of 26 tried that pile up no residue. Over the last 20 of 200 more cycles the mean growth is 0.46 with that haste, and 0.12 without. It makes a bare adatom, which real growth may not need."}}, "rev-vdW-DF2, if every adsorbate crowds every other": {"50 to 75 °C": "no growth of Rh, with solid RhB favoured", "100 °C": "no growth of Rh, with solid B favoured", "125 °C": "no growth of Rh", "150 to 175 °C": "no growth of Rh, with solid RhB favoured", "200 to 225 °C": "no growth of Rh", "250 to 650 °C": "self-limited growth"}, "rev-vdW-DF2, if a metal atom can join or leave the film with one halogen, as at a kink": {"50 to 75 °C": "self-limited growth, with solid RhB favoured", "100 °C": "self-limited growth, with solid Rh5B4 favoured", "125 to 450 °C": "self-limited growth", "475 to 650 °C": "etching"}}, "one_simulated_cycle": {"about": "Cycle 3 of rev-vdW-DF2's simulation at 275 °C, on each nm². Only the largest amounts are given.", "doses": [{"dose": "RhF6", "gases_given_off_less_taken_up": {"BF3(g)": 25, "RhF6(g)": -19, "RhF4(g)": 5.8, "RhF5(g)": 0.45}, "left_after_its_purge": {"F*": 15}}, {"dose": "B2H6", "gases_given_off_less_taken_up": {"H2(g)": 37, "B2H6(g)": -13, "HF(g)": 7.9, "BF3(g)": 2.1, "BH3(g)": -1.0, "BH2F(g)": 0.28}, "left_after_its_purge": {"B*": 25}}]}, "simulated_window_up_to_400_°C": {"rev-vdW-DF2": "150 to 400 °C", "r²SCAN+rVV10": "225 to 400 °C", "optB88-vdW": "200 to 400 °C", "RPBE": "175 to 400 °C", "agreement": "All have one, and share 225 to 400 °C.", "rev-vdW-DF2, if every adsorbate crowds every other": "250 to 400 °C", "rev-vdW-DF2, if the steps whose tops weren't found have no barrier": "150 to 400 °C", "rev-vdW-DF2, if a metal atom can join or leave the film with one halogen, as at a kink": "125 to 400 °C", "caveat": "Within rev-vdW-DF2's window, a long dose of the precursor by itself favours solid RhF3. It might go on decomposing on that solid, which the model can't show, so a real window may end far lower.", "solids_within_a_cycle": "At 275 °C rev-vdW-DF2 favours solid RhF3 after RhF6, by 0.70 eV an atom; and B after B2H6, by 2.60 eV an atom. The model keeps such atoms on top, for another dose to remove, so a real film may be less pure, or that solid.", "self-limited growth, without the window's other conditions": {"rev-vdW-DF2": "50 to 400 °C", "r²SCAN+rVV10": "125 to 400 °C", "optB88-vdW": "50 to 400 °C", "RPBE": "175 to 400 °C"}}}